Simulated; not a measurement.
{"formula": "Co2CuSi2", "space_group": "P4/mbm", "property": "orbital make-up of the electronic states", "method": {"name": "r²SCAN, with Löwdin's projections of the states", "program": "our DFT code", "known_error": "In our tests on 61 crystals, our DFT code and VASP agreed within 0.05 eV on a centre and 1 point on a share nine times in ten, but another choice of orbitals often changes a share by 10 to 60% of itself, and typically moves a centre by 0.1 eV, or by 0.3 for an early metal's d and 0.7 for a metal's p."}, "notes": ["Our DFT code projects the states on free atoms' orbitals, made orthogonal by Löwdin's method, and our own script averages over energy, so counts and shares are approximate.", "A shell's centre is the mean energy of the middle 80% of its filled states, over all its element's atoms, and its marks are the means around their 10% and 90% points. Its count includes its share of the bonds, so a formally empty shell has one too.", "Energies are from the Fermi level, and states are counted down to −12 eV, or −17 for Si 3p. A shell may have gaps between its marks, so its centre is a mean and needn't be a level. Weight in a distant band can pull a mark far out, and the centre too.", "Densities of states are of both spins, and are converged to about 5%, except beside narrow peaks and in dips. Those at the Fermi level are averaged over about 0.1 eV, so beside a steep edge they take in its tail.", "The rest of the states lies in shells that aren't named, such as most elements' outer s, or in no orbital, as between the atoms. Most metals' empty p shells aren't projected on, so their neighbours' counts and shares take in part of that weight.", "The remaining notes are on the crystal's structure and ground state.", "r²SCAN puts the magnetic metals Cr, Fe and Co too low in energy beside many of their compounds, so one that has been made can seem unstable, most of all where that element is among its competing phases."], "caution": "The crystal's structure or ground state is in some doubt; see the notes after the results.", "values": {"filled_shells": {"Co 3d": {"electrons_per_atom": 8.1, "centre_eV": -2.32, "lower_mark_eV": -4.9, "upper_mark_eV": -0.9}, "Cu 3d": {"electrons_per_atom": 9.7, "centre_eV": -3.55, "lower_mark_eV": -4.8, "upper_mark_eV": -2.1}, "Si 3p": {"electrons_per_atom": 3.0, "centre_eV": -5.33, "lower_mark_eV": -9.4, "upper_mark_eV": -1.8}}, "states_at_the_fermi_level_per_eV_per_atom": 0.24, "mean_states_per_eV_per_atom_in_ranges_from_the_fermi_level": {"−1.5 to 0 eV": 0.73, "−0.3 to 0 eV": 0.31, "0 to 0.3 eV": 0.24, "0 to 1.5 eV": 0.28}, "shares_at_the_fermi_level_percent": {"Co 3d": 65, "Si 3p": 18, "Cu 3d": 4, "the rest": 13}, "states_at_the_fermi_level_per_eV_per_atom_of_its_element": {"Co 3d": 0.38, "Cu 3d": 0.045, "Si 3p": 0.11}}, "structure": {"cell": {"a": 6.545, "c": 2.574}, "sites": [["Co", "4g", 0.1464, 0.6464, 0], ["Cu", "2b", 0, 0, 0.5], ["Si", "4h", 0.3518, 0.8518, 0.5]], "relaxed_in": "r²SCAN", "starting_structure": "a calculated one from the Alexandria database"}, "ground_state": {"method": "r²SCAN", "program": "our DFT code", "energy_above_hull_meV_per_atom": 91, "magnetic_order": "antiferromagnetic", "kind_of_order_is_decided_in_this_method": false}, "notes_on_the_results": {"notes": ["Within 1.5 eV of the Fermi level the density of states, per eV and atom and averaged over about 0.1 eV, is highest (1.58) at the lower end of that range. Within 1.5 eV of the Fermi level it is lowest (0.21) at +1.00 eV.", "The remaining notes are on the crystal's structure and ground state.", "The magnetic order is undecided, since the lowest states are too close to rank with confidence. DFT often gives a metal weak moments that the real one lacks, so this one's may not be real."]}, "run_times": {"this_property": ["Our DFT code, r²SCAN single point with density of states (10 atoms, 504 k-points, 2,500-point k-mesh for the density of states, spin-polarised): 52 s on 16 vCPUs (AMD EPYC)."]}}